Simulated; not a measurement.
{"formula": "YAlCO", "space_group": "P6_3mc", "property": "surface energy and band edges", "of": {"face": "(0 0 0 1)", "terminations": ["O, with Y at 1.12 Å beneath it as cut", "Al, with C at 0.74 Å beneath it as cut"]}, "method": {"name": "r²SCAN on a slab", "program": "dft"}, "notes": ["The cut breaks 9.8 Al–O (1.80 Å) bonds per nm², for the two new faces together.", "The slab's two sides differ, so its energy and stress are their means, and any pair of numbers is in the order of the terminations.", "The slab is bare and stoichiometric. A learned potential (PET-OMat) chose its cut.", "The remaining notes are on the crystal's structure and ground state.", "The gap in r²SCAN is typically 20 to 30% too narrow, by our tests."], "caution": "Some of these results are doubtful; see the notes after them.", "structure": {"cell": {"a": 3.44, "c": 10.445}, "sites": [["Y", "2b", "1/3", "2/3", 0], ["Al", "2a", 0, 0, 0.2208], ["C", "2b", "1/3", "2/3", 0.65], ["O", "2a", 0, 0, 0.3929]], "relaxed_in": "r²SCAN", "starting_structure": "a calculated one, made by putting other elements into a structure from the Materials Project or the Crystallography Open Database and relaxing it with the learned potential PET-OMat", "slab": {"atoms": 16, "thickness_A": 20.9, "surface_cell": {"a": 3.44, "b": 3.44, "gamma": 120.0}}}, "values": {"mean_surface_energy_J_per_m2": null, "ionisation_energy_eV": null, "electron_affinity_eV": null}, "ground_state": {"method": "r²SCAN", "program": "dft", "energy_above_hull_meV_per_atom": 23, "magnetic_order": "none"}, "notes_on_the_results": {"notes": ["As cut, the slab has an electric field inside, from a polar cut or from charge that passes between its sides, and it wasn't relaxed. Another termination of this face needn't have one. Such a field tilts a slab's levels, and makes its energy depend on its thickness. So its figures are unreliable, and none is given as a value."], "on_the_method": {"known_error": "None applies, since it gives no value."}}, "run_times": {"this_property": ["The learned potential PET-OMat, first guess at the structure, which DFT may not use (8 atoms): 12 s on 4 vCPUs (AMD EPYC).", "The learned potential PET-OMat, screening and relaxations of candidate slabs, 5 runs (at most 128 atoms): from 28 s (1 face) to 5.3 min (12 faces) on 16 vCPUs, summing to 8.7 min.", "r²SCAN relaxation in a fixed cell (32 atoms, 10 k-points, cell with vacuum, 5 steps): 76 s on 4 vCPUs (Intel Xeon Platinum 8259CL).", "r²SCAN single point, 2 runs: 5 s (8 atoms, 108 k-points) and 69 s (32 atoms, 12 k-points, cell with vacuum) on 4 vCPUs (AMD EPYC).", "r²SCAN relaxation in a fixed cell, 3 runs (cell with vacuum): from 18 s (48 atoms, 6 k-points, 6 steps) to 23 s (72 atoms, 6 k-points, 5 steps) on 16 vCPUs, summing to 64 s.", "r²SCAN single point, 13 runs: from 4 s (8 atoms, 108 k-points) to 79 s (8 atoms, 2,080 k-points) on 4 vCPUs (AMD EPYC), summing to 5.4 min.", "r²SCAN single point, 9 runs: from 9 s (16 atoms, 256 k-points, cell with vacuum) to 3.1 min (96 atoms, 40 k-points, cell with vacuum) on 16 vCPUs (AMD EPYC), summing to 9.9 min.", "r²SCAN single point with band energies, 2 runs (cell with vacuum): 44 s (48 atoms, 12 k-points, bands at 23 k-points) and 67 s (72 atoms, 8 k-points, bands at 18 k-points) on 16 vCPUs (AMD EPYC).", "r²SCAN single point with band energies, 2 runs (8 atoms, bands at 1 k-point): 4 s (72 k-points) and 5 s (147 k-points) on 4 vCPUs (AMD EPYC).", "HSE06 single point with band energies (8 atoms, 147 k-points, bands at 2 k-points): 7 s on 16 vCPUs (AMD EPYC).", "HSE06 single point, 2 runs (cell with vacuum): 42 s (32 atoms, 8 k-points) and 71 s (48 atoms, 6 k-points) on 16 vCPUs (AMD EPYC).", "Together these used 6.8 vCPU-hours.", "These runs were for 6 cuts of its faces together."]}}